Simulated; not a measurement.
{"formula": "SrPbMn2Cl8", "space_group": "I-4m2", "property": "relaxed structure and formation energy", "method": {"name": "r²SCAN+U+rVV10 (U = 1.7 eV on Mn)", "program": "dft", "known_error": "On oxides and halides with a U in our tests, it missed measured formation enthalpies by 0.03 eV per atom and volumes by 2% on average. Its competing phases and elements may have used any of our builds. Put on one zero, their energies agreed within 0.13 meV per atom in nine of ten, but about one magnetic run in fifty ended in another state."}, "notes": ["A learned potential took the relaxation's first steps, and DFT finished it. No distortion of lower symmetry was looked for, except any that an order of spins or orbitals brings, so the crystal may be unstable against one.", "The values with spin–orbit coupling rest on a further run, with no atom moved and the spins started along c. All the others leave it out. In our tests on four compounds of Pb, formation energies lay 0.12 eV per atom below measured enthalpies on average without the coupling, and 0.03 below with it.", "The hull is built from a list of measured and predicted phases of these elements, in the same method. Most of those were relaxed by a learned potential and then loosely by DFT, which in a few left the potential's cell as it was.", "The energies of the metals with a U, and of O₂, F₂ and Cl₂, each have a shift that is fitted to measured formation enthalpies.", "A label such as Mn1 counts that element's sites, in the structure's order.", "Our list of phases has no other structure of this formula, so none was compared.", "In our tests on five chlorides and bromides, the gap in r²SCAN with a U was up to 1.5 eV too narrow.", "With spin–orbit coupling a gap in r²SCAN+U+rVV10 is usually too narrow, so it needn't be nearer the real one than the gap without.", "r²SCAN+U+rVV10 can choose the wrong magnetic order, or give one to a crystal that really has none."], "structure": {"cell": {"a": 9.207, "c": 8.392}, "sites": [["Sr", "2a", 0, 0, 0], ["Pb", "2c", 0, 0.5, 0.25], ["Mn", "2b", 0, 0, 0.5], ["Mn", "2d", 0, 0.5, 0.75], ["Cl", "8i", 0.1873, 0, 0.691], ["Cl", "8i", 0.3122, 0, 0.0597]], "relaxed_in": "r²SCAN+U+rVV10 (U = 1.7 eV on Mn)", "before_relaxation": {"source": "a calculated one from the Alexandria database", "space_group": "I-4m2", "cell": {"a": 9.354, "c": 8.396}, "sites": [["Sr", "2a", 0, 0, 0], ["Pb", "2c", 0, 0.5, 0.25], ["Mn", "2b", 0, 0, 0.5], ["Mn", "2d", 0, 0.5, 0.75], ["Cl", "8i", 0.1851, 0, 0.6887], ["Cl", "8i", 0.3142, 0, 0.061]]}}, "values": {"formation_energy_eV_per_atom": -1.794, "energy_above_hull_meV_per_atom": 85, "band_gap_eV": 4.11, "gap_is_direct": true, "least_direct_gap_eV": 4.11, "density_g_per_cm3": 3.21, "volume_Å3_per_atom": 29.64, "magnetic_order": "ferrimagnetic", "kind_of_order_is_decided_in_this_method": true, "net_moment_μB_per_formula_unit": 0.0, "formation_energy_with_spin_orbit_eV_per_atom": -1.766, "band_gap_with_spin_orbit_eV": 3.25, "dimensions_of_bonding": 3, "is_polar": false, "nearest_neighbours_Å": {"Mn–Cl": 2.35, "Pb–Cl": 2.92, "Sr–Cl": 2.92}, "neighbours": {"Sr": "8 Cl (4 at 2.92 and 4 at 3.11 Å)", "Pb": "8 Cl (4 at 2.92 and 4 at 3.12 Å)", "Mn1": "4 Cl at 2.35 Å [MnCl₄ tetrahedron, angles 94 to 118°]", "Mn2": "4 Cl at 2.35 Å [MnCl₄ tetrahedron, angles 95 to 117°]", "Cl1": "1 Mn at 2.35 Å, 1 Pb at 2.92 Å and 1 Sr at 3.11 Å", "Cl2": "1 Mn at 2.35 Å, 1 Sr at 2.92 Å and 1 Pb at 3.12 Å"}, "lowest_mixture_of_other_formulas": [{"formula": "MnCl2", "space_group": "R-3m", "share_of_atoms": 0.5, "formation_energy_eV_per_atom": -1.635, "structure_is_from": "the Materials Project"}, {"formula": "PbCl2", "space_group": "Pnma", "share_of_atoms": 0.25, "formation_energy_eV_per_atom": -1.389, "structure_is_from": "the Materials Project"}, {"formula": "SrCl2", "space_group": "Pnma", "share_of_atoms": 0.25, "formation_energy_eV_per_atom": -2.857, "structure_is_by_analogy": true}], "energy_above_that_mixture_meV_per_atom": 85}, "notes_on_the_results": {"notes": ["Through its 8 Cl, Sr shares edges with 4 Pb and 2 Mn, and corners with 4 Mn. Through its 8 Cl, Pb shares edges with 4 Sr and 2 Mn, and corners with 4 Mn. Through its 4 Cl, Mn1 shares edges with 2 Sr, and corners with 4 Pb. Through its 4 Cl, Mn2 shares edges with 2 Pb, and corners with 4 Sr.", "The formation energy is relative to fcc Sr (ferromagnetic in r²SCAN+rVV10, unlike the real metal; the moments lower that metal by about 8 meV per Sr atom), fcc Pb, Mn's fitted energy and Cl₂'s fitted energy.", "The SrCl₂ in the mixture lies 9 meV per atom below a measured form, which is in space group Fm-3m (COD 1541509).", "Its opposed Mn moments are equal, as in an antiferromagnet, and it counts as ferrimagnetic only because no symmetry relates their sites.", "Occupations of the d shells' natural orbitals, out of 1 for each spin, with U = 1.7 eV on Mn: Mn1, majority 1.00 × 2, 0.99 × 3 and minority 0.08 × 2, 0.05, 0.04, 0.03; Mn2, majority 1.00 × 2, 0.99 × 3 and minority 0.08 × 2, 0.05, 0.04, 0.03.", "The band gap is direct, at the zone-boundary point k = (0.5, 0.5, 0). Both edges of the gap belong to the spin of the positive moments. The valence bands are as high at the zone-boundary point k = (0.5, 0.5, 0.5), to within 0.01 eV. Here k is in the reciprocal axes of the conventional cell."]}, "run_times": {"relaxation_and_ground_state": ["The learned potential PET-OMat, first guess at the structure, which DFT may not use (12 atoms): 9 s on 4 vCPUs (AMD EPYC).", "r²SCAN+U+rVV10 single point, 4 runs (12 atoms, spin-polarised): from 17 s (3×3×3 k-mesh) to 23 s (32 k-points, light settings) on 4 vCPUs (Intel Xeon), summing to 75 s.", "r²SCAN+U+rVV10 single point, 7 runs (spin-polarised): from 12 s (24 atoms, 16 k-points, light settings) to 41 s (24 atoms, 64 k-points) on 16 vCPUs (Intel Xeon), summing to 2.3 min.", "r²SCAN+U+rVV10 relaxation (12 atoms, 3×3×3 k-mesh, spin-polarised, 6 steps): 8 s on 16 vCPUs (AMD EPYC).", "r²SCAN+U+rVV10 single point with band energies, 3 runs (12 atoms, spin-polarised): from 10 s (128 k-points, bands at 17 k-points) to 40 s (128 k-points, bands at 36 k-points) on 16 vCPUs, summing to 61 s.", "r²SCAN+U+rVV10+SOC single point with band energies, 2 runs (12 atoms, 3×3×3 k-mesh): 13 s (bands at 14 k-points) and 21 s (with a search for the band edges over many further k-points) on 16 vCPUs (Intel Xeon).", "Together these used 69 vCPU-minutes."]}}